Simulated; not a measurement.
{"material": "amorphous SiO₂/largely crystalline HfO₂ with an oxide layer of 75% Mg and 25% Zr", "family": "dipole layers between amorphous silica and largely crystalline hafnia", "design": {"dopant": "Zr", "codopant": "Mg", "share": 75}, "added_cations_1e14_per_cm2": {"Mg": 5.44, "Zr": 1.81}, "method": "Learned potentials made this structure. NEP89 quenched the two films, and PET-MAD relaxed them, and then, with every mass set to 25 u, melted the middle of the stack at 5000 K, held it at 3200 K for 4.5 ps, cooled it to 1400 K in 9 ps and then to 100 K, and relaxed it. r²SCAN at 500 eV (PAW, Γ point, dipole correction) then relaxed it for up to 12 steps, towards 0.12 eV/Å. Atoms tagged 0 stayed where the potentials put them, and those tagged 2 moved as one body. The undoped stacks' and crystalline oxides' values were calculated beforehand in the DFT code, with the same PAW files. A threshold shift is the vacuum step of a blank, which is the same stack with a layer of HfO₂, less this stack's.", "check_against_measurements": "This method missed its check: for six elements, differences between mean shifts were 0.32 V off, where 0.25 was allowed and predicting no change gives 0.44. That supports a large change's direction, and not its size. The other quantities are unchecked. No measured shift was compared for Zr.", "limits": "There is no silicon channel, gate metal or fixed charge, and the layer was put at the interface by hand. The potentials have no explicit long-range electrostatics. PET-MAD's energies favour large dipoles more than r²SCAN's do, so it probably exaggerates differences between layers. The slab's free faces can set its gap. The melt's height is fixed by an assumed volume for each oxide, which the added thickness mostly repeats.", "note": "This is one small glass. Its step scatters from glass to glass by 0.6 to 1.2 V, depending on the layer, so only the mean of many is a prediction. A state's shares are as the DFT code divides it among the atoms, and another division would give other shares.", "zero_of_the_shifts": "The blank only adds HfO₂ to HfO₂, which should shift nothing, yet its vacuum step lies 0.26 ± 0.05 V from that of the stack with no layer, for an unknown cause. So the zero of these shifts is unsure by about that much, and those from the blank were mostly more negative than the measured ones. This layer's mean shift is negative from the blank and positive from the stack with no layer, so the calculation doesn't show which way it moves a threshold.", "threshold_shift_of_all_cells_V": {"mean": -0.155, "standard_error": 0.074, "cells": 128, "mean_from_the_stack_with_no_layer": 0.11}, "r2SCAN": {"vacuum_step_hafnia_less_silica_eV": -1.664, "slab_gap_eV": 3.727, "highest_filled_state_shares": {"O": 0.95, "Si": 0.0, "Hf": 0.05, "Mg": 0.0, "Zr": 0.0}, "lowest_empty_state_shares": {"O": 0.46, "Si": 0.0, "Hf": 0.53, "Mg": 0.0, "Zr": 0.0}, "threshold_shift_V": 0.713, "largest_force_left_eV_per_angstrom": 0.102, "dopants": {"Mg": {"effective_coordination_number": 4.34, "oxygen_bond_angstrom": 2.034, "share_of_its_oxygens_on_Si": 0.44, "share_of_its_oxygens_on_Hf": 0.64}, "Zr": {"effective_coordination_number": 4.74, "oxygen_bond_angstrom": 2.041, "share_of_its_oxygens_on_Si": 0.56, "share_of_its_oxygens_on_Hf": 0.44}}, "Si_O_Si_bridges": 42, "oxygens_on_one_Si": 12, "O_O_bonds": 0}, "structure_from_the_learned_potentials": {"cell_angstrom": [10.5, 10.5, 28.0], "elements": "O O O O Si O O Si O O O Si O O Si O O Si O O O O O O O O O O Si O Si O Si O O Si O Si O O O O Si O Si O O Si O O Si Si Si O O Si O O O O O Si Si O Si Si O Si Si Si O O O O O O O O O O Hf Hf Hf Hf Hf O Hf O O Hf Hf O O O O O O O O Hf O O O Hf Hf O Hf O O Hf Hf O Hf O O Hf O O O O O O Hf O O Hf Hf Hf O O Hf Hf Hf O Hf O O O O O O O O O O Mg Zr O O O O O O O Mg O Mg Zr Mg Mg O Mg", "tags": "010000101011000010001100101101100111011101101010101010001111111000110110212121212221211122121222221122121221111222212111122112112111222211111221111111111111111111", "positions_angstrom": [[1.927, 1.31, 7.516], [7.13, 10.129, 11.676], [3.949, 4.829, 5.745], [0.362, 1.265, 5.395], [1.901, 1.433, 5.883], [4.692, 8.739, 5.261], [5.951, 6.572, 11.477], [2.369, 4.428, 5.875], [5.089, 3.118, 12.548], [0.579, 6.617, 7.319], [10.315, 9.522, 12.56], [6.284, 7.04, 10.017], [9.398, 4.539, 7.096], [5.057, 4.369, 7.946], [8.849, 8.543, 5.941], [2.846, 0.21, 5.369], [3.766, 8.926, 12.67], [0.757, 1.27, 8.632], [10.086, 7.746, 5.219], [2.122, 8.178, 5.74], [2.168, 1.221, 12.601], [9.56, 3.482, 11.434], [7.41, 8.107, 5.308], [7.438, 3.297, 8.321], [5.485, 3.979, 10.332], [5.612, 6.641, 6.554], [5.003, 7.818, 9.295], [1.568, 7.738, 11.749], [5.364, 5.053, 6.515], [10.263, 2.644, 13.936], [7.27, 0.392, 13.086], [6.166, 9.104, 7.379], [8.04, 3.655, 6.844], [1.666, 3.306, 11.109], [0.173, 5.13, 9.495], [8.714, 8.749, 9.085], [9.86, 1.13, 7.828], [2.272, 1.76, 11.087], [3.823, 1.839, 10.611], [0.233, 2.731, 9.133], [2.357, 2.89, 5.321], [8.113, 10.31, 9.237], [9.715, 9.546, 14.071], [6.804, 4.389, 6.034], [9.062, 3.127, 12.941], [1.598, 4.3, 7.33], [2.338, 7.834, 14.445], [5.981, 8.136, 6.071], [6.542, 1.765, 10.565], [1.528, 5.65, 5.12], [5.206, 2.539, 11.06], [9.491, 1.085, 6.241], [6.299, 4.301, 8.962], [8.904, 10.156, 5.789], [3.611, 9.394, 7.567], [0.962, 7.053, 5.802], [7.874, 1.939, 13.029], [10.08, 8.604, 10.006], [7.565, 8.003, 9.902], [1.462, 0.761, 10.03], [6.87, 5.781, 9.112], [6.849, 0.21, 10.176], [2.766, 7.66, 12.831], [8.875, 8.168, 7.515], [4.966, 9.235, 8.458], [0.256, 5.11, 7.834], [3.553, 6.203, 12.977], [0.27, 3.736, 10.357], [3.306, 9.262, 5.967], [10.467, 8.159, 11.568], [5.414, 10.364, 9.496], [8.444, 2.309, 6.021], [2.507, 6.594, 22.818], [3.019, 7.982, 17.965], [2.503, 1.345, 22.821], [9.889, 8.112, 14.792], [6.005, 9.034, 22.876], [9.514, 4.68, 19.318], [4.252, 1.384, 20.866], [2.785, 5.205, 19.169], [9.505, 5.223, 21.346], [4.255, 2.638, 22.45], [0.756, 7.886, 22.448], [3.092, 9.981, 17.396], [7.754, 7.887, 22.448], [4.997, 9.707, 16.547], [2.14, 4.077, 17.042], [9.635, 9.205, 19.157], [7.754, 1.387, 20.866], [0.755, 2.636, 22.449], [6.124, 0.802, 17.5], [2.506, 9.035, 22.88], [8.133, 9.931, 14.044], [0.756, 4.108, 21.06], [0.751, 1.386, 20.864], [2.505, 3.786, 22.878], [9.504, 6.591, 22.818], [7.752, 6.637, 20.864], [0.127, 3.833, 17.224], [4.348, 6.536, 18.704], [6.003, 6.594, 22.818], [9.505, 3.782, 22.872], [4.085, 3.693, 17.253], [2.507, 10.473, 21.351], [0.981, 8.423, 19.039], [6.005, 1.345, 22.821], [6.005, 5.223, 21.347], [5.639, 4.955, 19.137], [2.218, 10.071, 19.255], [9.262, 5.697, 17.617], [7.58, 8.769, 18.952], [7.754, 9.36, 21.06], [6.005, 10.474, 21.351], [9.506, 9.031, 22.872], [6.006, 3.785, 22.875], [0.099, 2.84, 19.054], [4.253, 6.635, 20.861], [9.578, 6.992, 12.148], [8.024, 4.452, 16.646], [6.31, 10.382, 19.306], [2.473, 5.822, 16.053], [4.255, 4.108, 21.061], [4.254, 7.885, 22.448], [8.034, 7.24, 17.586], [6.107, 2.59, 18.547], [7.755, 2.638, 22.449], [0.976, 7.357, 15.937], [6.102, 4.111, 17.028], [4.255, 9.358, 21.062], [10.392, 0.158, 15.061], [4.223, 6.139, 15.019], [4.192, 2.916, 19.116], [9.506, 10.473, 21.349], [0.759, 9.359, 21.062], [2.505, 5.223, 21.348], [7.754, 4.11, 21.059], [5.804, 7.901, 18.764], [8.494, 4.409, 13.732], [9.722, 1.406, 18.232], [2.075, 2.737, 18.695], [4.11, 1.088, 18.044], [9.505, 1.341, 22.821], [0.754, 6.634, 20.864], [5.215, 6.175, 16.852], [2.842, 0.06, 15.334], [5.945, 2.752, 14.224], [1.432, 1.398, 14.421], [0.482, 6.81, 17.877], [5.308, 7.842, 14.809], [0.96, 9.215, 17.067], [6.357, 2.256, 16.05], [5.369, 4.565, 14.857], [10.142, 5.81, 15.588], [7.674, 9.872, 17.207], [9.686, 10.32, 17.16], [2.078, 2.875, 15.478], [6.218, 7.964, 16.652], [4.455, 9.642, 14.387], [4.984, 5.109, 12.093], [9.558, 3.861, 15.468], [5.799, 0.572, 13.779], [9.188, 6.297, 13.842]]}, "structure_after_r2SCAN": {"cell_angstrom": [10.5, 10.5, 28.0], "elements": "O O O O Si O O Si O O O Si O O Si O O Si O O O O O O O O O O Si O Si O Si O O Si O Si O O O O Si O Si O O Si O O Si Si Si O O Si O O O O O Si Si O Si Si O Si Si Si O O O O O O O O O O Hf Hf Hf Hf Hf O Hf O O Hf Hf O O O O O O O O Hf O O O Hf Hf O Hf O O Hf Hf O Hf O O Hf O O O O O O Hf O O Hf Hf Hf O O Hf Hf Hf O Hf O O O O O O O O O O Mg Zr O O O O O O O Mg O Mg Zr Mg Mg O Mg", "tags": "010000101011000010001100101101100111011101101010101010001111111000110110212121212221211122121222221122121221111222212111122112112111222211111221111111111111111111", "positions_angstrom": [[1.927, 1.31, 7.516], [7.148, 10.167, 11.618], [3.949, 4.829, 5.745], [0.362, 1.265, 5.395], [1.901, 1.433, 5.883], [4.692, 8.739, 5.261], [5.97, 6.569, 11.461], [2.369, 4.428, 5.875], [4.981, 3.106, 12.476], [0.579, 6.617, 7.319], [10.307, 9.582, 12.488], [6.298, 7.051, 10.005], [9.398, 4.539, 7.096], [5.057, 4.369, 7.946], [8.849, 8.543, 5.941], [2.846, 0.21, 5.369], [3.776, 8.947, 12.53], [0.757, 1.27, 8.632], [10.086, 7.746, 5.219], [2.122, 8.178, 5.74], [2.233, 1.21, 12.551], [9.494, 3.468, 11.334], [7.41, 8.107, 5.308], [7.438, 3.297, 8.321], [5.492, 4.016, 10.314], [5.612, 6.641, 6.554], [5.011, 7.815, 9.287], [1.559, 7.804, 11.629], [5.364, 5.053, 6.515], [10.232, 2.671, 13.824], [7.242, 0.433, 13.024], [6.166, 9.104, 7.379], [8.04, 3.655, 6.844], [1.614, 3.306, 11.128], [0.17, 5.146, 9.486], [8.692, 8.788, 9.056], [9.86, 1.13, 7.828], [2.256, 1.777, 11.046], [3.774, 1.899, 10.475], [0.274, 2.757, 9.087], [2.357, 2.89, 5.321], [8.073, 10.34, 9.172], [9.695, 9.603, 13.991], [6.804, 4.389, 6.034], [9.016, 3.16, 12.852], [1.598, 4.3, 7.33], [2.314, 7.919, 14.314], [5.981, 8.136, 6.071], [6.497, 1.79, 10.516], [1.528, 5.65, 5.12], [5.153, 2.562, 10.982], [9.491, 1.085, 6.241], [6.313, 4.322, 8.948], [8.904, 10.156, 5.789], [3.611, 9.394, 7.567], [0.962, 7.053, 5.802], [7.814, 1.991, 12.971], [10.071, 8.687, 9.946], [7.563, 8.035, 9.892], [1.419, 0.759, 10.037], [6.886, 5.8, 9.088], [6.829, 0.242, 10.13], [2.752, 7.704, 12.708], [8.875, 8.168, 7.515], [4.966, 9.235, 8.458], [0.256, 5.11, 7.834], [3.509, 6.235, 12.865], [0.249, 3.744, 10.325], [3.306, 9.262, 5.967], [10.461, 8.226, 11.489], [5.386, 10.372, 9.49], [8.444, 2.309, 6.021], [2.461, 6.642, 22.674], [2.982, 8.027, 17.83], [2.456, 1.393, 22.676], [9.856, 8.17, 14.714], [5.958, 9.082, 22.732], [9.47, 4.732, 19.179], [4.206, 1.433, 20.722], [2.741, 5.262, 19.031], [9.459, 5.271, 21.202], [4.209, 2.686, 22.306], [0.71, 7.935, 22.304], [3.056, 10.029, 17.267], [7.707, 7.935, 22.304], [4.95, 9.735, 16.418], [2.109, 4.152, 16.921], [9.59, 9.236, 19.019], [7.708, 1.435, 20.721], [0.709, 2.685, 22.305], [6.07, 0.841, 17.358], [2.459, 9.083, 22.736], [8.115, 9.986, 13.98], [0.71, 4.156, 20.916], [0.705, 1.434, 20.72], [2.459, 3.834, 22.734], [9.457, 6.639, 22.674], [7.706, 6.685, 20.719], [0.1, 3.874, 17.1], [4.31, 6.582, 18.552], [5.957, 6.642, 22.674], [9.459, 3.831, 22.727], [4.054, 3.758, 17.12], [2.461, 10.521, 21.207], [0.944, 8.471, 18.909], [5.958, 1.393, 22.676], [5.958, 5.272, 21.203], [5.591, 4.987, 19.004], [2.186, 10.109, 19.125], [9.241, 5.75, 17.48], [7.535, 8.818, 18.819], [7.708, 9.408, 20.916], [5.959, 10.522, 21.206], [9.459, 9.079, 22.727], [5.959, 3.833, 22.731], [0.068, 2.888, 18.918], [4.206, 6.683, 20.717], [9.592, 7.047, 12.071], [8.002, 4.507, 16.509], [6.26, 10.429, 19.163], [2.47, 5.884, 15.926], [4.208, 4.156, 20.917], [4.208, 7.934, 22.304], [8.009, 7.281, 17.456], [6.071, 2.631, 18.409], [7.709, 2.686, 22.305], [0.967, 7.408, 15.816], [6.084, 4.152, 16.913], [4.209, 9.406, 20.917], [10.368, 0.216, 14.974], [4.222, 6.176, 14.896], [4.156, 2.966, 18.978], [9.46, 10.521, 21.204], [0.712, 9.408, 20.918], [2.459, 5.271, 21.204], [7.708, 4.158, 20.915], [5.775, 7.925, 18.643], [8.481, 4.463, 13.624], [9.723, 1.427, 18.116], [2.047, 2.807, 18.578], [4.068, 1.145, 17.898], [9.459, 1.389, 22.677], [0.708, 6.682, 20.72], [5.207, 6.214, 16.717], [2.802, 0.118, 15.228], [5.889, 2.769, 14.118], [1.41, 1.445, 14.326], [0.461, 6.853, 17.747], [5.275, 7.888, 14.675], [0.935, 9.264, 16.946], [6.316, 2.304, 15.93], [5.358, 4.614, 14.701], [10.146, 5.854, 15.46], [7.622, 9.906, 17.066], [9.646, 10.344, 17.034], [2.046, 2.932, 15.371], [6.203, 8.017, 16.509], [4.392, 9.678, 14.26], [4.956, 5.118, 12.034], [9.549, 3.912, 15.341], [5.76, 0.599, 13.69], [9.136, 6.356, 13.744]]}, "run_times": ["melt and quench of 2 cells with the learned potential PET-MAD, 64 runs (162 atoms): 2,016 to 4,498 s each on 4 vCPUs (AMD EPYC, Intel Xeon).", "r²SCAN relaxation, 128 runs (162 atoms): 100 to 1,011 s each on 16 vCPUs (AMD EPYC, Intel Xeon).", "HSE06 single point, 4 runs (162 atoms): 415 to 846 s each on 16 vCPUs (AMD EPYC, Intel Xeon)."]}